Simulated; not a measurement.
{"material": "amorphous SiO₂/largely crystalline HfO₂ with an oxide layer of 75% Yb and 25% Ba", "family": "dipole layers between amorphous silica and largely crystalline hafnia", "design": {"dopant": "Ba", "codopant": "Yb", "share": 75}, "added_cations_1e14_per_cm2": {"Ba": 1.81, "Yb": 5.44}, "method": "Learned potentials made this structure. NEP89 quenched the two films, and PET-MAD relaxed them, and then, with every mass set to 25 u, melted the middle of the stack at 5000 K, held it at 3200 K for 4.5 ps, cooled it to 1400 K in 9 ps and then to 100 K, and relaxed it. r²SCAN in VASP at 420 eV (PAW, Γ point, dipole correction) then relaxed it for up to 12 steps, towards 0.12 eV/Å. Atoms tagged 0 stayed where the potentials put them, and those tagged 2 moved as one body. A threshold shift is the vacuum step of a blank, which is the same stack with a layer of HfO₂, less this stack's. The learned potential is poor for open 4f shells, so it melted Lu in place of Yb, and only the DFT relaxation tells the two apart. There Yb is trivalent, with its 4f electrons held in the core, so their levels are left out of the gap. Our DFT code has no PAW file of Eu, Gd or Yb with 4f in the core, so VASP calculated these cells. The undoped ones are our DFT code's.", "check_against_measurements": "This method missed its check: for six elements, differences between mean shifts were 0.32 V off, where 0.25 was allowed and predicting no change gives 0.44. That supports a large change's direction, and not its size. The other quantities are unchecked. No measured shift was compared for Ba. No measured shift was compared for Yb.", "limits": "There is no silicon channel, gate metal or fixed charge, and the layer was put at the interface by hand. The potentials have no explicit long-range electrostatics. PET-MAD's energies favour large dipoles more than r²SCAN's do, so it probably exaggerates differences between layers. The slab's free faces can set its gap. The melt's height is fixed by an assumed volume for each oxide, which the added thickness mostly repeats.", "note": "This is one small glass. Its step scatters from glass to glass by 0.6 to 1.2 V, depending on the layer, so only the mean of many is a prediction. A state's shares are of its weight inside VASP's PAW spheres, and another division would give other shares.", "zero_of_the_shifts": "The blank only adds HfO₂ to HfO₂, which should shift nothing, yet its vacuum step lies 0.26 ± 0.05 V from that of the stack with no layer, for an unknown cause. So the zero of these shifts is unsure by about that much, and those from the blank were mostly more negative than the measured ones.", "threshold_shift_of_all_cells_V": {"mean": -0.688, "standard_error": 0.084, "cells": 128, "mean_from_the_stack_with_no_layer": -0.423}, "r2SCAN": {"vacuum_step_hafnia_less_silica_eV": -0.996, "slab_gap_eV": 3.951, "highest_filled_state_shares": {"O": 0.82, "Si": 0.0, "Hf": 0.06, "Ba": 0.0, "Yb": 0.12}, "lowest_empty_state_shares": {"O": 0.14, "Si": 0.0, "Hf": 0.86, "Ba": 0.0, "Yb": 0.0}, "threshold_shift_V": -0.355, "largest_force_left_eV_per_angstrom": 0.221, "dopants": {"Ba": {"effective_coordination_number": 5.86, "oxygen_bond_angstrom": 2.703, "share_of_its_oxygens_on_Si": 0.42, "share_of_its_oxygens_on_Hf": 0.5}, "Yb": {"effective_coordination_number": 4.84, "oxygen_bond_angstrom": 2.168, "share_of_its_oxygens_on_Si": 0.25, "share_of_its_oxygens_on_Hf": 0.67}}, "Si_O_Si_bridges": 45, "oxygens_on_one_Si": 6, "O_O_bonds": 0}, "structure_from_the_learned_potentials": {"cell_angstrom": [10.5, 10.5, 29.0], "elements": "O O O O Si O O Si O Si O Si O O O O O Si Si O O Si Si Si O Si O O O Si O O O Si Si O O O Si O Si O O Si O Si O O Si O O O O O Si O O O O O O Si O Si Si O O O Si O O Si O O Hf O O O O O Hf O Hf Hf O O O Hf Hf O Hf Hf O O Hf Hf O O O O O O O O O Hf O O Hf Hf O O O O O O O Hf O O O Hf Hf Hf O Hf Hf O O O Hf O O O Hf O O O Hf O Hf O Hf O Ba O O Yb O Yb Yb O Yb O Ba Yb O O O O O O Yb", "tags": "1110101011001110101010100111111101010000011100000000000110011100111100011122121222121121222221111111221212212122121121211121112222122112211121221111111111111111111", "positions_angstrom": [[2.211, 5.539, 11.721], [7.891, 8.341, 9.76], [0.449, 1.962, 9.782], [5.884, 2.443, 5.587], [2.588, 1.047, 11.745], [0.564, 1.267, 5.502], [9.666, 1.82, 12.277], [8.22, 1.629, 8.387], [8.884, 6.017, 9.402], [5.911, 6.464, 11.681], [4.979, 0.571, 7.352], [3.121, 4.092, 7.769], [9.597, 1.002, 18.5], [0.611, 9.124, 9.917], [1.134, 7.963, 12.408], [8.508, 2.124, 5.347], [6.729, 9.944, 11.665], [9.2, 8.319, 5.964], [1.732, 8.353, 9.053], [8.0, 7.351, 5.358], [5.484, 0.854, 9.929], [5.835, 0.018, 8.605], [7.806, 8.766, 11.338], [1.862, 1.843, 8.864], [3.276, 1.653, 5.718], [4.545, 7.893, 9.091], [8.394, 1.71, 9.964], [3.222, 4.788, 9.258], [10.116, 5.994, 11.865], [1.037, 6.351, 12.62], [9.074, 3.828, 10.947], [1.643, 6.853, 9.571], [7.012, 6.582, 7.635], [9.747, 5.217, 10.478], [3.934, 6.487, 6.256], [3.235, 8.804, 9.474], [9.583, 1.3, 7.584], [5.411, 6.386, 5.562], [4.66, 1.943, 6.536], [0.157, 7.94, 5.315], [6.974, 6.236, 6.034], [1.406, 10.413, 11.969], [0.624, 4.634, 9.845], [9.695, 2.262, 10.756], [1.915, 0.639, 7.772], [9.534, 1.0, 5.98], [1.792, 3.168, 7.901], [2.84, 7.321, 5.397], [8.152, 7.243, 8.595], [7.395, 0.229, 8.199], [2.162, 9.77, 5.511], [4.149, 7.168, 7.698], [7.429, 4.682, 5.715], [3.195, 5.057, 6.482], [1.643, 8.293, 5.894], [6.189, 1.988, 12.314], [5.116, 6.982, 10.29], [9.048, 9.944, 5.713], [7.467, 2.858, 7.629], [9.33, 9.199, 11.836], [6.44, 4.957, 11.523], [5.661, 0.686, 11.542], [4.41, 3.12, 7.626], [1.981, 0.748, 6.127], [2.003, 5.418, 10.105], [2.819, 1.591, 10.165], [5.662, 8.948, 8.683], [2.139, 2.17, 12.824], [7.337, 3.072, 6.021], [9.196, 7.953, 7.567], [1.437, 8.235, 7.491], [0.442, 9.174, 11.539], [2.251, 8.751, 17.969], [7.323, 0.887, 16.831], [2.245, 0.496, 23.257], [0.493, 6.894, 23.682], [7.293, 5.759, 19.418], [2.249, 9.742, 21.673], [4.408, 0.795, 16.235], [5.746, 9.75, 21.67], [9.244, 0.497, 23.255], [5.746, 7.222, 21.871], [9.047, 9.926, 19.639], [5.745, 0.499, 23.254], [4.111, 5.706, 19.208], [6.012, 3.282, 17.893], [5.745, 1.972, 21.864], [5.884, 9.887, 16.078], [7.497, 8.336, 22.153], [7.496, 4.454, 23.627], [5.745, 5.749, 23.258], [0.497, 3.082, 22.156], [3.997, 4.453, 23.63], [9.058, 3.492, 17.733], [7.558, 7.219, 18.1], [0.54, 2.359, 17.609], [7.496, 8.462, 20.049], [6.126, 8.804, 17.801], [4.3, 0.483, 19.206], [0.445, 3.389, 19.661], [0.496, 4.452, 23.627], [9.246, 7.218, 21.861], [0.451, 8.981, 19.857], [7.499, 6.896, 23.68], [1.92, 1.045, 18.262], [7.496, 3.086, 22.153], [2.246, 7.215, 21.867], [8.963, 8.79, 18.005], [3.994, 8.334, 22.157], [9.384, 4.808, 19.481], [7.496, 9.704, 23.628], [0.494, 9.701, 23.624], [7.593, 3.309, 20.068], [2.246, 1.965, 21.866], [7.273, 0.523, 19.687], [4.0, 8.609, 20.098], [3.994, 6.895, 23.685], [5.628, 4.511, 19.562], [9.247, 1.968, 21.866], [4.667, 8.47, 15.373], [6.912, 6.223, 16.49], [2.28, 4.879, 19.403], [3.995, 3.085, 22.155], [1.945, 5.109, 15.911], [3.784, 5.086, 15.376], [2.468, 9.916, 19.461], [2.245, 5.745, 23.259], [5.745, 4.5, 21.672], [3.995, 1.645, 23.682], [3.997, 9.703, 23.631], [7.692, 2.038, 18.409], [7.494, 1.646, 23.679], [9.243, 9.745, 21.67], [3.99, 3.26, 20.005], [5.687, 9.623, 19.604], [9.246, 4.495, 21.669], [0.496, 1.643, 23.685], [1.728, 6.126, 17.56], [0.487, 7.674, 18.02], [0.22, 8.462, 16.224], [9.245, 5.748, 23.253], [0.564, 5.983, 19.807], [0.496, 8.331, 22.153], [2.248, 4.494, 21.674], [4.201, 3.864, 12.971], [0.883, 3.459, 15.81], [9.349, 6.245, 17.949], [7.639, 4.255, 15.973], [2.356, 3.633, 17.764], [5.32, 6.497, 14.97], [9.144, 9.999, 16.18], [7.502, 9.363, 15.107], [0.148, 2.358, 14.122], [4.88, 6.523, 12.908], [2.386, 9.653, 15.463], [3.959, 2.091, 17.875], [6.376, 4.426, 14.349], [1.219, 5.879, 14.131], [8.897, 3.518, 14.433], [0.082, 1.063, 15.82], [4.095, 0.447, 12.088], [7.207, 7.436, 12.04], [7.565, 3.55, 12.723]]}, "structure_after_r2SCAN": {"cell_angstrom": [10.5, 10.5, 29.0], "elements": "O O O O Si O O Si O Si O Si O O O O O Si Si O O Si Si Si O Si O O O Si O O O Si Si O O O Si O Si O O Si O Si O O Si O O O O O Si O O O O O O Si O Si Si O O O Si O O Si O O Hf O O O O O Hf O Hf Hf O O O Hf Hf O Hf Hf O O Hf Hf O O O O O O O O O Hf O O Hf Hf O O O O O O O Hf O O O Hf Hf Hf O Hf Hf O O O Hf O O O Hf O O O Hf O Hf O Hf O Ba O O Yb O Yb Yb O Yb O Ba Yb O O O O O O Yb", "tags": "1110101011001110101010100111111101010000011100000000000110011100111100011122121222121121222221111111221212212122121121211121112222122112211121221111111111111111111", "positions_angstrom": [[2.242, 5.542, 11.676], [7.902, 8.339, 9.753], [0.468, 1.949, 9.764], [5.884, 2.443, 5.587], [2.639, 1.038, 11.686], [0.564, 1.267, 5.502], [9.693, 1.711, 12.21], [8.22, 1.629, 8.387], [8.886, 6.001, 9.377], [6.0, 6.4, 11.555], [4.979, 0.571, 7.352], [3.121, 4.092, 7.769], [9.972, 1.03, 18.184], [0.655, 9.179, 9.882], [1.196, 7.988, 12.339], [8.508, 2.124, 5.347], [6.726, 9.882, 11.653], [9.2, 8.319, 5.964], [1.769, 8.38, 9.041], [8.0, 7.351, 5.358], [5.492, 0.838, 9.936], [5.835, 0.018, 8.605], [7.838, 8.734, 11.341], [1.862, 1.843, 8.864], [3.276, 1.653, 5.718], [4.582, 7.897, 9.065], [8.384, 1.748, 9.956], [3.252, 4.798, 9.243], [10.164, 6.024, 11.804], [1.084, 6.377, 12.563], [9.186, 3.816, 10.944], [1.668, 6.885, 9.568], [7.012, 6.582, 7.635], [9.789, 5.225, 10.436], [3.934, 6.487, 6.256], [3.278, 8.814, 9.467], [9.583, 1.3, 7.584], [5.411, 6.386, 5.562], [4.66, 1.943, 6.536], [0.157, 7.94, 5.315], [6.974, 6.236, 6.034], [1.44, 10.438, 11.952], [0.657, 4.661, 9.766], [9.717, 2.234, 10.726], [1.915, 0.639, 7.772], [9.534, 1.0, 5.98], [1.792, 3.168, 7.901], [2.84, 7.321, 5.397], [8.152, 7.243, 8.595], [7.395, 0.229, 8.199], [2.162, 9.77, 5.511], [4.149, 7.168, 7.698], [7.429, 4.682, 5.715], [3.195, 5.057, 6.482], [1.643, 8.293, 5.894], [6.209, 1.935, 12.31], [5.206, 6.966, 10.205], [9.048, 9.944, 5.713], [7.467, 2.858, 7.629], [9.367, 9.184, 11.785], [6.535, 4.898, 11.359], [5.685, 0.636, 11.542], [4.41, 3.12, 7.626], [1.981, 0.748, 6.127], [2.029, 5.442, 10.067], [2.86, 1.576, 10.122], [5.688, 8.948, 8.639], [2.223, 2.216, 12.706], [7.337, 3.072, 6.021], [9.196, 7.953, 7.567], [1.437, 8.235, 7.491], [0.473, 9.198, 11.502], [2.612, 8.812, 17.482], [7.714, 0.849, 16.464], [2.628, 0.455, 22.799], [0.876, 6.854, 23.224], [7.684, 5.729, 18.999], [2.632, 9.702, 21.215], [4.795, 0.865, 15.806], [6.129, 9.709, 21.212], [9.627, 0.456, 22.797], [6.128, 7.182, 21.412], [9.42, 9.917, 19.214], [6.128, 0.459, 22.796], [4.479, 5.688, 18.87], [6.424, 3.302, 17.444], [6.128, 1.932, 21.406], [6.23, 9.926, 15.661], [7.879, 8.296, 21.695], [7.879, 4.414, 23.169], [6.128, 5.709, 22.8], [0.88, 3.042, 21.697], [4.38, 4.413, 23.172], [9.419, 3.496, 17.402], [7.95, 7.247, 17.736], [0.892, 2.343, 17.31], [7.878, 8.436, 19.605], [6.53, 8.826, 17.372], [4.694, 0.45, 18.715], [0.824, 3.359, 19.284], [0.878, 4.412, 23.169], [9.629, 7.177, 21.403], [0.833, 8.969, 19.395], [7.881, 6.856, 23.222], [2.319, 1.072, 17.894], [7.879, 3.046, 21.695], [2.628, 7.175, 21.409], [9.336, 8.823, 17.563], [4.377, 8.294, 21.699], [9.755, 4.82, 19.086], [7.879, 9.664, 23.17], [0.877, 9.661, 23.166], [7.916, 3.273, 19.648], [2.628, 1.925, 21.408], [7.653, 0.489, 19.266], [4.384, 8.602, 19.644], [4.376, 6.854, 23.227], [6.013, 4.499, 19.143], [9.63, 1.928, 21.408], [4.981, 8.541, 15.007], [7.206, 6.29, 16.176], [2.637, 4.899, 19.048], [4.378, 3.045, 21.697], [2.2, 5.093, 15.702], [3.996, 5.106, 15.101], [2.87, 9.898, 19.013], [2.628, 5.705, 22.801], [6.128, 4.46, 21.214], [4.378, 1.605, 23.223], [4.38, 9.663, 23.172], [8.077, 2.014, 18.025], [7.877, 1.606, 23.221], [9.626, 9.705, 21.212], [4.421, 3.207, 19.555], [6.066, 9.622, 19.159], [9.629, 4.454, 21.211], [0.878, 1.603, 23.227], [2.092, 6.181, 17.295], [0.846, 7.756, 17.553], [0.57, 8.471, 15.762], [9.628, 5.708, 22.795], [0.907, 5.921, 19.492], [0.879, 8.291, 21.694], [2.631, 4.454, 21.216], [4.293, 3.883, 12.79], [1.116, 3.465, 15.563], [9.736, 6.291, 17.574], [7.867, 4.305, 15.766], [2.71, 3.672, 17.397], [5.543, 6.508, 14.758], [9.456, 9.973, 15.728], [7.802, 9.423, 14.619], [0.304, 2.396, 13.933], [4.936, 6.455, 12.748], [2.731, 9.741, 14.989], [4.315, 2.115, 17.476], [6.546, 4.477, 14.177], [1.289, 5.9, 14.061], [9.045, 3.513, 14.216], [0.393, 1.04, 15.54], [4.109, 0.379, 12.072], [7.276, 7.365, 12.007], [7.632, 3.495, 12.615]]}, "run_times": ["melt and quench of 2 cells with the learned potential PET-MAD, 64 runs (163 atoms): 3,443 to 9,035 s each on 4 vCPUs (AMD EPYC, Intel Xeon).", "r²SCAN relaxation in VASP, 128 runs (163 atoms): 1,469 to 5,126 s each on 16 vCPUs (AMD EPYC, Intel Xeon).", "HSE06 single point in VASP, 4 runs (163 atoms): 1,320 to 2,649 s each on 16 vCPUs (AMD EPYC, Intel Xeon)."]}